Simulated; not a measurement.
{"film": "amorphous In–Ga–Zn oxide (In:Ga:Zn = 4:1:1)", "defect": "one added H", "method": "Plane-wave PAW DFT in VASP 6.6.1, with the potentials In_d, Ga_d_GW, Zn, O and H, at 450 eV, in a periodic amorphous cell of about 72 metal atoms, made self-consistent at the one k-point (¼, ¼, ¼). Each run begins with a rough one in PBEsol, which in a charged cell gives a BRMIX warning, as it starts from neutral atoms. Every run is a single point at a structure that r²SCAN relaxed in our DFT code, in a cell that a learned potential had quenched. A defect's structure is a minimum from a search about one site. It needn't be the lowest there, nor its charge the stable one. The cell has one defect for about 100 O, and a uniform background cancels any charge. Its O are matched to the perfect film's by the least movement, which also names any vacant site, and a distance from the defect is from the nearest of that site and its H. r²SCAN and LAK are meta-GGAs, and HSE06 is a screened hybrid. A shift is a core electron's binding energy, as XPS sees it, less its element's mean in the perfect cell. An initial-state shift has no hole, and is that of the depth of r²SCAN's 1s level, for the metals too. A shift with the hole comes from the cost in total energy of taking an electron from one atom's O 1s, In 3d, Ga 2p or Zn 2p shell and out of the cell, while the valence electrons relax, without spin, and the atoms and the other core electrons are held. That cost less the 1s level's depth is set against its mean over eight O, or two atoms of that metal, drawn at random from the perfect cell, and the difference is added to the initial-state shift. A defect's cell is aligned with the perfect one on the levels of the half of the atoms that lie furthest from the defect. The atoms described are any hydroxyl's O, the nearest metal to any H on metal and, where electrons are trapped, the nearby metal or pair of metals whose spheres gain most s electrons in r²SCAN. Beside an H, those must also match the metals that hold the electrons in our DFT code. If that leaves no O or no metal, the most changed one is added, which is that within 4 Å whose 1s level the defect moves most, up or down. In, Ga and Zn count as bonded to O within 2.65, 2.35 and 2.5 Å, and to H within 2.45, 2.2 and 2.25, and H to O within 1.3.", "film's_making": "The film is modelled by 7 cubic, periodic and stoichiometric cells of 174 atoms, with no surface and no hydrogen of their own. A learned potential cooled each from a melt, at 10 K/ps from 1,900 to 700 K, at no pressure. 1 more of this film's cells was dropped for beginning to crystallise. r²SCAN relaxed the cells to zero pressure, though a cube keeps a shear stress of about 1 GPa, and aged them: it put a vacancy (neutral, and +2) or a proton at each O, or a hydride beside each metal atom, relaxed, undid that and relaxed again, and kept any form that was over 0.04 eV lower with no O–O or metal–metal bond. A wider search can still find lower ones. A sputtered or ALD film isn't made so, and its structure may differ.", "known_errors": "An initial-state shift can have the wrong sign beside a defect: in our first 450 or so defects, r²SCAN's hole added 0.4 to 1.0 eV at a hydroxyl, and took 0.3 to 1.0 eV from a metal with trapped electrons, 0.2 ± 0.1 from a hydride's metal and 0.1 ± 0.2 from an O beside a vacancy. Beside a charged defect that was alone, with no free carriers, the shifts would be roughly 0.2 eV higher for each positive charge and lower for each negative one, which can be 100% of them, and that isn't added. The few drawn atoms leave the zero of the shifts with a hole unsure by about 0.04 eV, or 8% of a shift of 0.5 eV. In five defects' cells, a cutoff of 600 eV or four k-points moved r²SCAN's shifts by at most 0.01 eV, or 2% of their mean size. Between gases, such shifts were within about 5% of those of PySCF with all electrons, though each metal had only two or three gases. No larger cell was tried, and no second code has repeated a film.", "lab_check": "Against hydroxyls' measured O 1s shifts in eight crystalline hydroxides and oxyhydroxides, r²SCAN's were 14% (0.16 eV) off on average, mostly too small, which passes our bar of 25%. LAK's and HSE06's were 12% off. In amorphous InGaZnO₄, ZnGa₂O₄ and ZnAl₂O₄, seven separations of O 1s from a metal's line, less the same in that metal's own oxide, were 92% (0.23 eV) off in r²SCAN, which misses that bar, though the sources themselves scatter by 0.1 to 0.3 eV. The shifts of metal–metal bonds in GaSe and InSe had the right sign and were 33% too small, but are too few for a test. No shift at a vacancy or a hydride was checked.", "series": "XPS shifts: added H atoms in amorphous In–Ga–Zn oxide (In:Ga:Zn = 4:1:1)", "cell": {"name": "cell 3, site 163", "atoms_with_no_defect": "In48 Ga12 Zn12 O102", "side_Å": 13.18, "film's_density_g/cm³": 6.37}, "charge": "+1", "hydrogen_is": "a hydroxyl", "atoms_within_4_Å_of_the_defect_or_described_below,_by_their_numbers_in_this_cell,_xyz_in_Å": "H 174: 0.00 0.00 0.00; O 145: 0.57 -0.59 -0.53; O 113: -0.33 0.74 2.10; O 158: -0.79 2.02 -0.81; In 40: 1.22 -1.90 1.07; In 4: 1.32 1.16 -1.88; In 28: -0.46 -1.76 -2.14; O 163: 2.40 -0.31 1.67; O 127: -0.31 0.21 -2.92; O 134: -0.71 -2.33 1.86; Ga 55: -1.19 -0.72 2.77; In 24: -0.99 2.66 1.25; In 22: -2.40 0.95 -1.81; O 94: -2.50 -1.10 -1.92; O 119: 2.77 1.93 -0.59; O 79: -0.75 -3.32 -0.81; In 41: 1.64 1.25 2.92; O 76: 0.99 3.01 1.77; O 129: -2.93 -0.68 2.16", "atoms": [{"line": "O 1s of atom 145", "is": "a hydroxyl's O", "neighbours_(and_how_many_O_each_metal_has)": "In at 2.17 Å (5 O), In at 2.24 Å (6 O), In at 2.33 Å (6 O); H at 0.977 Å", "from_the_defect_Å": 0.98, "in_the_perfect_film": "In at 2.05 Å (5 O), In at 2.08 Å (6 O), In at 2.11 Å (6 O)", "moved_from_there_Å": 0.37, "initial-state_shift_in_r²SCAN_eV": 1.25, "of_which_the_change_from_the_perfect_film_eV": 1.88, "shift_with_the_hole_eV": {"r²SCAN": 1.99, "LAK": 2.12, "HSE06": 2.01}}, {"line": "In 3d of atom 28", "is": "the most changed metal within 4 Å", "neighbours": "O at 2.07, 2.13, 2.15, 2.16, 2.24 and 2.37 Å; nearest metal Zn at 2.94 Å", "from_the_defect_Å": 2.81, "in_the_perfect_film": "O at 2.08, 2.09, 2.15, 2.16, 2.20 and 2.46 Å; nearest metal Zn at 2.96 Å", "moved_from_there_Å": 0.07, "initial-state_shift_in_r²SCAN_eV": 0.17, "of_which_the_change_from_the_perfect_film_eV": 0.46, "shift_with_the_hole_eV": {"r²SCAN": 0.13, "LAK": 0.14, "HSE06": 0.15}}], "other_atoms_within_4_Å": {"columns": "the atom (and its neighbours), its distance from the defect in Å, its initial-state shift in r²SCAN, and the change in that from the perfect film, in eV", "rows": ["O 113 (In2Ga) 2.25 0.01 0.19", "O 158 (In4) 2.31 0.20 0.12", "In 40 (5 O) 2.50 0.11 0.41", "In 4 (6 O) 2.57 0.12 0.38", "O 163 (In4) 2.94 -0.41 0.17", "O 127 (In4) 2.94 -0.10 0.21", "O 134 (In2Ga2) 3.07 0.27 0.12", "Ga 55 (4 O) 3.10 -0.04 0.08", "In 24 (6 O) 3.10 0.19 0.05", "In 22 (6 O) 3.15 0.31 0.12", "O 94 (In3Zn) 3.34 0.71 0.15", "O 119 (In3Zn) 3.43 0.06 0.14", "O 79 (In2Ga) 3.50 -0.19 0.18", "In 41 (6 O) 3.57 -0.02 0.14", "O 76 (In3Ga) 3.62 -0.07 0.05", "O 129 (In2Ga) 3.70 0.35 0.03"]}, "initial-state_shifts_in_r²SCAN_of_the_cell's_101_O_other_than_a_hydroxyl's": {"mean_change_from_the_perfect_film_of_the_10_within_4_Å_eV": 0.13, "greatest_eV": {"here": 0.94, "at_the_same_sites_in_the_perfect_film": 0.9}, "number_over_+0.8_eV": {"here": 2, "at_the_same_sites_in_the_perfect_film": 2}}, "rough_addition_to_the_shifts_beside_the_defect_if_it_were_alone,_with_no_background_or_free_carriers,_as_a_point_charge_in_the_film's_calculated_static_permittivity_eV": 0.18, "mean_seconds_for_one_hole_on_16_vCPUs,_with_the_last_two_starting_from_r²SCAN's_orbitals": {"the start in PBEsol": 211, "r²SCAN": 346, "LAK": 456, "HSE06": 1866}, "run_times": ["r²SCAN ground state, with core levels and field gradients, in VASP, 2 runs (174 to 175 atoms): 561 to 621 s each on 16 vCPUs (AMD EPYC).", "single points with a core hole in r²SCAN, then LAK, then HSE06, in VASP, 2 runs (175 atoms): 2,186 to 3,575 s each on 16 vCPUs (AMD EPYC, Intel Xeon).", "LAK ground state, with core levels and field gradients, in VASP (175 atoms): 674 s on 16 vCPUs (Intel Xeon).", "HSE06 ground state, with core levels and field gradients, in VASP (175 atoms): 3,132 s on 16 vCPUs (AMD EPYC)."]}